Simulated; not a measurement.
{"formula": "C16H32Co3N6O16S2", "space_group": "P-1", "property": "relaxed structure and formation energy", "method": {"name": "r²SCAN+rVV10", "program": "dft", "known_error": "On molecular and organic crystals with hydrogen in our tests, none with a Hubbard U, it put 14 formation energies 0.1 eV per atom below their measured enthalpies, and made volumes 5% too small, on average. Its competing phases and elements may have used any of our builds. Put on one zero, their energies agreed within 0.13 meV per atom in nine of ten, but about one magnetic run in fifty ended in another state."}, "notes": ["The hull is built from a list of measured and predicted phases of these elements, in the same method. Most of those were relaxed by a learned potential and then loosely by DFT, which in a few left the potential's cell as it was.", "In our tests the cohesive energies of 22 transition metals missed by 0.4 eV per atom on average, and a compound carries its elements' errors in proportion.", "The formation energy leaves out zero-point energy, which matters with so much hydrogen, and in our tests those of compounds rich in N–H bonds lay 0.06 to 0.19 eV per atom below their measured enthalpies.", "An organic compound can lie far above the hull and still keep, since its bonds change only over high barriers.", "The groups are judged by their atoms' distances, and leave out bonds to metals.", "A label such as N1 counts that element's sites, in the structure's order.", "Our list of phases has no other structure of this formula, so none was compared.", "Its gap is called direct or indirect in the zone of the magnetic cell, which is twice as large as the crystal's primitive cell and folds its bands.", "Without a U, the gap in r²SCAN+rVV10 of a compound with moments on an open d shell can be several times too narrow.", "r²SCAN+rVV10 can choose the wrong magnetic order, or give one to a crystal that really has none."], "values": {"formation_energy_eV_per_atom": -0.592, "energy_above_hull_meV_per_atom": 156, "cohesive_energy_eV_per_atom": 4.51, "band_gap_eV": 1.86, "gap_is_direct": true, "least_direct_gap_eV": 1.86, "density_g_per_cm3": 2.16, "volume_Å3_per_atom": 8.26, "magnetic_order": "antiferromagnetic", "kind_of_order_is_decided_in_this_method": true, "net_moment_μB_per_formula_unit": 0.0, "covalent_groups_of_non_metals_per_formula_unit": {"C6H16N3": 2, "C2O4": 2, "SO4": 2}, "dimensions_of_bonding": 3, "is_polar": false, "nearest_neighbours_Å": {"N–H": 1.02, "H–C": 1.09, "C–O": 1.25, "N–C": 1.47, "O–S": 1.47, "Co–O": 2.05}, "neighbours": {"N1": "2 H at 1.03 and 1.05 Å (104° apart) and 2 C at 1.48 Å (C–N–C 112°)", "N2": "3 C at 1.48 Å and 1 Co at 2.37 Å", "N3": "2 H at 1.02 Å (107° apart), 1 C at 1.47 Å and 1 Co at 2.10 Å (C–N–Co 110°)", "H1, H3, H4, H5, H6, H10, H11, H12, H13, H14, H15 and H16": "1 C at 1.09 to 1.10 Å", "H2 and H9": "1 N at 1.02 to 1.03 Å, facing 1 O at 1.87 to 1.91 Å (N–H···O 150 to 154°)", "H7": "1 N at 1.05 Å, facing 1 O at 1.70 Å (N–H···O 164°)", "H8": "1 N at 1.02 Å, facing 1 O at 2.22 Å (N–H···O 137°)", "Co1": "2 O at 2.10 Å and 4 N (2 at 2.10 and 2 at 2.37 Å) [CoO₂N₄ octahedron, uneven bonds, angles 80 to 100°]", "Co2": "6 O at 2.05 to 2.14 Å [CoO₆ octahedron, angles 78 to 102°]", "C1, C2, C3, C4, C5 and C6": "2 H at 1.09 to 1.10 Å (107 to 109° apart), 1 N at 1.47 to 1.48 Å and 1 C at 1.50 to 1.51 Å (N–C–C 108 to 114°)", "C7 and C8": "2 O at 1.25 to 1.27 Å (126 to 127° apart) and 1 C at 1.52 to 1.54 Å", "O1, O2 and O3": "1 S at 1.49 Å and 1 Co at 2.05 to 2.10 Å (S–O–Co 129 to 140°)", "O4": "1 S at 1.47 Å", "O5, O6, O7 and O8": "1 C at 1.25 to 1.27 Å and 1 Co at 2.08 to 2.14 Å (C–O–Co 112 to 115°)", "S": "4 O (1 at 1.47 and 3 at 1.49 Å)"}, "lowest_mixture_of_other_formulas": [{"formula": "(NH4)2CO3·H2O", "space_group": "Pnma", "share_of_atoms": 0.453, "formation_energy_eV_per_atom": -0.855, "structure_is_from": "OQMD"}, {"formula": "(NH4)4(CO3)(HCO3)2·H2O", "space_group": "Fmm2", "share_of_atoms": 0.247, "formation_energy_eV_per_atom": -0.915, "structure_is_from": "the Materials Project"}, {"formula": "C", "share_of_atoms": 0.167}, {"formula": "Co3O4", "space_group": "Fd-3m", "share_of_atoms": 0.047, "formation_energy_eV_per_atom": -1.409, "structure_is_from": "the Materials Project"}, {"formula": "Co3S4", "space_group": "Fd-3m", "share_of_atoms": 0.047, "formation_energy_eV_per_atom": -0.559, "structure_is_from": "the Materials Project"}, {"formula": "H2O", "space_group": "R-3", "share_of_atoms": 0.04, "formation_energy_eV_per_atom": -1.067, "structure_is_from": "the Materials Project"}], "energy_above_that_mixture_meV_per_atom": 156}, "structure": {"cell": {"a": 8.357, "b": 9.281, "c": 9.411, "alpha": 71.82, "beta": 64.48, "gamma": 89.43}, "sites": [["N", "2i", 0.0834, 0.7428, 0.6596], ["N", "2i", 0.2187, 0.883, 0.8303], ["N", "2i", 0.2313, 0.0929, 0.9948], ["H", "2i", -0.0127, 0.9462, 0.691], ["H", "2i", 0.0213, 0.2878, 0.3609], ["H", "2i", 0.0556, 0.5379, 0.845], ["H", "2i", 0.0846, 0.3312, 0.0836], ["H", "2i", 0.1487, 0.6624, 1.0082], ["H", "2i", 0.1475, 0.9631, 0.4852], ["H", "2i", 0.194, 0.7088, 0.5761], ["H", "2i", 0.2423, 0.2039, 0.9884], ["H", "2i", 0.2346, 0.0272, 0.1031], ["H", "2i", 0.2865, 0.0784, 0.6145], ["H", "2i", 0.318, 0.6786, 0.8059], ["H", "2i", 0.3583, 0.8377, 0.974], ["H", "2i", 0.3837, 0.9141, 0.5764], ["H", "2i", 0.3997, 0.1623, 0.7379], ["H", "2i", 0.4989, 0.8981, 0.7559], ["H", "2i", 0.5158, 0.1081, 0.8583], ["Co", "1a", 0, 0, 0], ["Co", "2i", 0.3085, 0.4828, 0.3298], ["C", "2i", 0.0509, 0.6581, 0.8341], ["C", "2i", 0.1124, 0.9115, 0.6175], ["C", "2i", 0.1902, 0.7145, 0.8743], ["C", "2i", 0.2621, 0.954, 0.6518], ["C", "2i", 0.3768, 0.9182, 0.853], ["C", "2i", 0.3928, 0.0796, 0.8526], ["C", "2i", 0.4356, 0.4319, 0.0152], ["C", "2i", 0.4586, 0.5705, 0.5158], ["O", "2i", 0.0487, 0.2003, 0.7972], ["O", "2i", 0.1059, 0.3095, 0.5084], ["O", "2i", 0.1093, 0.5944, 0.2797], ["O", "2i", 0.1769, 0.8439, 0.2903], ["O", "2i", 0.3155, 0.369, 0.1622], ["O", "2i", 0.3378, 0.6063, 0.4694], ["O", "2i", 0.461, 0.3958, 0.8895], ["O", "2i", 0.4848, 0.3611, 0.4163], ["S", "2i", 0.0358, 0.7332, 0.3145]], "relaxed_in": "r²SCAN+rVV10", "before_relaxation": {"source": "a measured one from the Crystallography Open Database", "space_group": "P-1", "cell": {"a": 8.433, "b": 9.469, "c": 9.514, "alpha": 71.52, "beta": 64.36, "gamma": 89.62}, "sites": [["N", "2i", 0.0826, 0.7459, 0.6564], ["N", "2i", 0.2129, 0.8845, 0.8272], ["N", "2i", 0.2343, 0.0918, 0.9882], ["H", "2i", 0.0057, 0.945, 0.6759], ["H", "2i", 0.0099, 0.279, 0.3591], ["H", "2i", 0.0406, 0.5583, 0.8509], ["H", "2i", 0.0715, 0.3184, 0.0959], ["H", "2i", 0.1442, 0.67, 0.9905], ["H", "2i", 0.1478, 0.9611, 0.4952], ["H", "2i", 0.1793, 0.7169, 0.5887], ["H", "2i", 0.2328, 0.1901, 0.9749], ["H", "2i", 0.2395, 0.0446, 0.0841], ["H", "2i", 0.2811, 0.0626, 0.6165], ["H", "2i", 0.2936, 0.6849, 0.8136], ["H", "2i", 0.3577, 0.8461, 0.9565], ["H", "2i", 0.3677, 0.9219, 0.5837], ["H", "2i", 0.4046, 0.1454, 0.7436], ["H", "2i", 0.4777, 0.9018, 0.7632], ["H", "2i", 0.4991, 0.0948, 0.8584], ["Co", "1a", 0, 0, 0], ["Co", "2i", 0.3092, 0.4857, 0.3283], ["C", "2i", 0.0445, 0.6655, 0.831], ["C", "2i", 0.1142, 0.9116, 0.6124], ["C", "2i", 0.1821, 0.7175, 0.8722], ["C", "2i", 0.2591, 0.9539, 0.6491], ["C", "2i", 0.3715, 0.9163, 0.8509], ["C", "2i", 0.3928, 0.0745, 0.848], ["C", "2i", 0.4393, 0.4289, 0.019], ["C", "2i", 0.4568, 0.5675, 0.5186], ["O", "2i", 0.0443, 0.2031, 0.7984], ["O", "2i", 0.1045, 0.315, 0.5131], ["O", "2i", 0.1159, 0.6006, 0.2761], ["O", "2i", 0.1726, 0.844, 0.2906], ["O", "2i", 0.3221, 0.3676, 0.1667], ["O", "2i", 0.3399, 0.6062, 0.4708], ["O", "2i", 0.4668, 0.3864, 0.8996], ["O", "2i", 0.491, 0.3703, 0.4081], ["S", "2i", 0.0366, 0.7321, 0.3128]]}}, "measured": ["Measured at an unlisted temperature: a = 8.433 Å, b = 9.469 Å, c = 9.514 Å, α = 71.52°, β = 64.36° and γ = 89.62° (Wang et al., Dalton transactions, 2014; COD 7031827). The relaxed volume is 3.5% smaller. In the measured cell, the relaxed fractional coordinates put every atom but H within 0.14 Å of its measured place, and every H within 0.25 Å. A measured place of H is often rough, above all where it was found with X-rays, which hardly see H and put it too near the atom that it is bonded to."], "notes_on_the_results": {"notes": ["DFT reaches this structure both by itself and after a learned potential has taken the relaxation's first steps. No distortion of lower symmetry was looked for, except any that an order of spins or orbitals brings, so the crystal may be unstable against one.", "Through its 4 N and 2 O, Co1 shares corners with 2 S. Through its 6 O, Co2 shares corners with 2 S. Through its 4 O, S shares corners with 3 Co. That count leaves out C.", "The formation energy is relative to N₂ molecules, H₂ molecules, ferromagnetic fcc Co (lower in r²SCAN+rVV10 than its usual form), graphite, O₂ molecules and orthorhombic S₈."]}, "run_times": {"relaxation_and_ground_state": ["The learned potential PET-OMat, first guess at the structure, which DFT may not use (75 atoms): 28 s on 4 vCPUs (Intel Xeon).", "r²SCAN+rVV10 single point, 28 runs: from 10 s (75 atoms, 12 k-points, light settings) to 2.8 min (75 atoms, 64 k-points, spin-polarised) on 16 vCPUs, summing to 17 min.", "r²SCAN+rVV10 relaxation, 2 runs (75 atoms, spin-polarised): 40 s (12 k-points, 8 steps) and 86 s (18 k-points, 10 steps) on 16 vCPUs (AMD EPYC).", "r²SCAN+rVV10 single point with band energies, 2 runs (150 atoms, 32 k-points, spin-polarised): 3.1 min (bands at 31 k-points) and 3.9 min (bands at 50 k-points) on 16 vCPUs (AMD EPYC).", "Together these used 7.0 vCPU-hours."]}}